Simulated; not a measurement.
{"formula": "GdAlO3", "space_group": "Imma", "property": "surface energy and band edges", "of": {"face": "(1 0 1)", "terminations": ["half a plane of O, with Al2O2 at 0.29 Å beneath it as cut", "half a plane of O, with Gd2O2 at 1.57 Å beneath it as cut"]}, "method": {"name": "r²SCAN on a slab", "program": "dft"}, "notes": ["The cut leaves half of one plane on each side, and a face that ends in a whole plane can have very different values.", "The cut breaks 23.5 Gd–O (2.28 to 2.89 Å) and 10.8 Al–O (1.89 to 1.91 Å) bonds per nm², for the two new faces together.", "The slab's two sides differ, so its energy and stress are their means, and any pair of numbers is in the order of the terminations.", "The slab is bare and stoichiometric. A learned potential (PET-OMat, with Tb for Gd) chose its cut.", "The remaining notes are on the crystal's structure and ground state.", "The gap in r²SCAN is typically 20 to 30% too narrow, by our tests.", "r²SCAN can choose the wrong magnetic order, or give one to a crystal that really has none."], "caution": "Some of these results are doubtful; see the notes after them.", "values": {"mean_surface_energy_J_per_m2": null, "ionisation_energy_eV": null, "electron_affinity_eV": null}, "structure": {"cell": {"a": 5.238, "b": 7.44, "c": 5.287}, "sites": [["Gd", "4e", 0, 0.25, 0.4908], ["Al", "4a", 0, 0, 0], ["O", "4e", 0, 0.25, 0.9221], ["O", "8g", 0.25, 0.0424, 0.25]], "relaxed_in": "r²SCAN", "starting_structure": "a guess, made by putting other elements into another crystal's structure, and relaxing or resizing it with learned potentials", "slab": {"atoms": 100, "thickness_A": 18.6, "surface_cell": {"a": 7.44, "b": 7.44, "gamma": 90.0}}}, "ground_state": {"method": "r²SCAN", "program": "dft", "energy_above_hull_meV_per_atom": 10, "magnetic_order": "antiferromagnetic"}, "notes_on_the_results": {"notes": ["As cut, the slab has an electric field inside, from a polar cut or from charge that passes between its sides, and it wasn't relaxed. Another termination of this face needn't have one. Such a field tilts a slab's levels, and makes its energy depend on its thickness. So its figures are unreliable, and none is given as a value.", "The remaining notes are on the crystal's structure and ground state.", "The crystal lies 10 meV per atom above another structure of this formula, a measured one (COD 2014561) in space group Pnma."], "on_the_method": {"known_error": "None applies, since it gives no value."}}, "run_times": {"this_property": ["The learned potential PET-OMat, first guess at the structure, which DFT may not use (10 atoms): 10 s on 4 vCPUs (AMD EPYC).", "The learned potential PET-OMat, screening and relaxations of candidate slabs, 4 runs (at most 96 atoms): from 78 s (1 face) to 5.3 min (12 faces) on 16 vCPUs (AMD EPYC), summing to 10 min.", "r²SCAN relaxation in a fixed cell, 6 runs (spin-polarised, cell with vacuum): from 45 s (40 atoms, 12 k-points, 5 steps) to 4.0 min (100 atoms, 8 k-points, 9 steps) on 16 vCPUs (AMD EPYC), summing to 10 min.", "r²SCAN single point, 12 runs (spin-polarised): from 21 s (40 atoms, 6 k-points, cell with vacuum) to 9.4 min (100 atoms, 64 k-points, cell with vacuum) on 16 vCPUs (AMD EPYC), summing to 20 min.", "r²SCAN single point, 4 runs (spin-polarised): from 20 s (10 atoms, 120 k-points) to 31 s (20 atoms, 72 k-points) on 4 vCPUs (AMD EPYC), summing to 1.8 min.", "r²SCAN single point with band energies, 3 runs (12 k-points, spin-polarised, cell with vacuum): from 84 s (60 atoms, bands at 29 k-points) to 3.4 min (100 atoms, bands at 18 k-points) on 16 vCPUs (AMD EPYC), summing to 6.8 min.", "r²SCAN single point with band energies, 2 runs (10 atoms, bands at 1 k-point, spin-polarised): 9 s (4×4×4 k-mesh) and 10 s (48 k-points) on 4 vCPUs (AMD EPYC).", "HSE06 single point with band energies (10 atoms, 48 k-points, bands at 6 k-points, spin-polarised): 18 s on 16 vCPUs (AMD EPYC).", "HSE06 single point, 3 runs (6 k-points, spin-polarised, cell with vacuum): from 1.8 min (40 atoms) to 3.1 min (60 atoms) on 16 vCPUs (AMD EPYC), summing to 6.8 min.", "Together these used 15 vCPU-hours.", "These runs were for 4 cuts of its faces together."]}}